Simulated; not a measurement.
{"material": "amorphous Ti₀.₆Zn₀.₄O₁.₃₇N₀.₁₅ on GaN", "family": "amorphous insulators on GaN and silicon carbide", "design": {"channel": "GaN", "host": "Ti", "guest": "Zn", "share": 0.4, "nitrogen": 0.1}, "what": "one periodic stack of amorphous Ti₀.₆Zn₀.₄O₁.₃₇N₀.₁₅ and GaN(0001), with two interfaces", "formula": "Ga120Ti29Zn19H18N128O74", "method": "Quenched from the melt with the learned potential PET-MAD, and partly relaxed in r²SCAN with the channel's inner planes held. The barriers use this stack's line-up, HSE06 edges for the channel, and dielectric-dependent PBE0 edges for the vibrating glass. The channel is two mirrored halves, whose backs are capped with hydrogen and face each other across a gap.", "check_against_measurements": {"summary": "Barriers for holes were compared with 18 photoemission values from three groups, mostly of simple oxides on GaN. A change of insulator within one group's values was 0.63 eV off, against 1.03 eV for predicting no change, but among the metal oxides alone it was hardly better than predicting no change. Barriers for electrons failed the same check (1.6 eV off, no better than no change), and oxynitrides, the interface's own dipole and the other properties are unchecked.", "properties": {"barrier for holes": {"bar": "missed, with an error in a change of 0.63 eV, where 0.5 was allowed and predicting no change gives 1.03", "least_change_taken_as_resolved": "0.65 eV"}}, "failed": {"barrier for electrons": "an error in a change of 1.63 eV, against a bar of 0.50 and 1.60 for predicting no change"}}, "known_limit": "Against 12 measured cases on GaN and SiC, ten of this method's conduction edges were within about 0.8 eV, as often high as low. MgO's was about 3 eV too low, and that of an oxide of Al and Ti 1.5 eV too high. So a change in the barrier for electrons between insulators was no better than predicting none.", "caveats": ["By our own rule, a cell is partly crystallised if its cations' strongest Bragg peak is over half a perfect crystal's. Glassy ones have 0.15 to 0.4 of it, and some lie between.", "The hybrid's gaps of these glasses can miss those of real films by about 2 eV either way. Silica's is 9.9 eV against a measured 8.9 (Afanas'ev and Stesmans, 2000), and MgO's barriers on GaN are 2.3 eV for holes and 0.1 for electrons, against a measured 1.2 and 2.8 (Supardan and colleagues, 2019)."], "against_photoemission": "This very pair wasn't compared. In the check's TiO₂ on GaN, the insulator's conduction edge over the channel's valence edge is 0.53 eV above one group's measured value, and the barrier for holes is 0.34 eV above one group's measured value. Nitrogen moves the valence edge, and this design may miss by another amount.", "quench_ps": 14.1, "partly_crystallised": false, "strongest_bragg_peak_of_the_cations": 0.201, "barriers_ev": {"electrons": 0.66, "holes": 0.476}, "r2scan_gap_at_one_k_point_ev": 1.98, "largest_force_left_ev_angstrom": 0.67, "structure_from_learned_potential": {"lattice_angstrom": [[9.567, 5.524, 0.0], [-9.567, 5.524, 0.0], [0.0, 0.0, 46.237]], "sites_fractional": [["Ga", 0.9991, 0.5008, 0.6092], ["Ga", 0.162, 0.8279, 0.6056], ["Ga", 0.9934, 0.9925, 0.6059], ["Ga", 0.1652, 0.3283, 0.609], ["Ga", 0.3288, 0.6626, 0.6068], ["Ga", 0.3291, 0.1594, 0.6034], ["Ga", 0.4958, 0.4918, 0.6074], ["Ga", 0.6608, 0.832, 0.6061], ["Ga", 0.492, 0.9946, 0.6057], ["Ga", 0.6656, 0.3284, 0.6081], ["Ga", 0.8304, 0.6639, 0.6045], ["Ga", 0.8281, 0.1627, 0.608], ["N", 0.1622, 0.6617, 0.5926], ["N", 0.3271, 0.993, 0.5909], ["N", 0.1595, 0.1614, 0.5929], ["N", 0.3299, 0.4949, 0.5938], ["N", 0.4945, 0.8289, 0.592], ["N", 0.5002, 0.3283, 0.5926], ["N", 0.6601, 0.6629, 0.5938], ["N", 0.8294, 0.9981, 0.5928], ["N", 0.6631, 0.1615, 0.5933], ["N", 0.8318, 0.4955, 0.5933], ["N", 0.9973, 0.8305, 0.592], ["N", 0.9981, 0.3313, 0.5959], ["Ga", 0.1659, 0.6657, 0.5507], ["Ga", 0.3327, 0.9987, 0.5496], ["Ga", 0.1652, 0.1663, 0.5506], ["Ga", 0.3329, 0.4993, 0.5512], ["Ga", 0.4991, 0.8328, 0.5503], ["Ga", 0.5012, 0.3333, 0.5505], ["Ga", 0.6652, 0.6661, 0.5508], ["Ga", 0.8327, 0.0001, 0.5506], ["Ga", 0.6664, 0.1663, 0.551], ["Ga", 0.8335, 0.4987, 0.551], ["Ga", 0.0003, 0.8335, 0.5501], ["Ga", 0.0, 0.3335, 0.5519], ["N", 0.0, 0.5, 0.5368], ["N", 0.1667, 0.8333, 0.5368], ["N", 0.0, 0.0, 0.5368], ["N", 0.1667, 0.3333, 0.5368], ["N", 0.3333, 0.6667, 0.5368], ["N", 0.3333, 0.1667, 0.5368], ["N", 0.5, 0.5, 0.5368], ["N", 0.6667, 0.8333, 0.5368], ["N", 0.5, 0.0, 0.5368], ["N", 0.6667, 0.3333, 0.5368], ["N", 0.8333, 0.6667, 0.5368], ["N", 0.8333, 0.1667, 0.5368], ["Ga", 0.0, 0.5, 0.4945], ["Ga", 0.1667, 0.8333, 0.4945], ["Ga", 0.0, 0.0, 0.4945], ["Ga", 0.1667, 0.3333, 0.4945], ["Ga", 0.3333, 0.6667, 0.4945], ["Ga", 0.3333, 0.1667, 0.4945], ["Ga", 0.5, 0.5, 0.4945], ["Ga", 0.6667, 0.8333, 0.4945], ["Ga", 0.5, 0.0, 0.4945], ["Ga", 0.6667, 0.3333, 0.4945], ["Ga", 0.8333, 0.6667, 0.4945], ["Ga", 0.8333, 0.1667, 0.4945], ["N", 0.1667, 0.6667, 0.4806], ["N", 0.3333, 1.0, 0.4806], ["N", 0.1667, 0.1667, 0.4806], ["N", 0.3333, 0.5, 0.4806], ["N", 0.5, 0.8333, 0.4806], ["N", 0.5, 0.3333, 0.4806], ["N", 0.6667, 0.6667, 0.4806], ["N", 0.8333, 1.0, 0.4806], ["N", 0.6667, 0.1667, 0.4806], ["N", 0.8333, 0.5, 0.4806], ["N", 0.0, 0.8333, 0.4806], ["N", 1.0, 0.3333, 0.4806], ["Ga", 0.1667, 0.6667, 0.4383], ["Ga", 0.3333, 1.0, 0.4383], ["Ga", 0.1667, 0.1667, 0.4383], ["Ga", 0.3333, 0.5, 0.4383], ["Ga", 0.5, 0.8333, 0.4383], ["Ga", 0.5, 0.3333, 0.4383], ["Ga", 0.6667, 0.6667, 0.4383], ["Ga", 0.8333, 1.0, 0.4383], ["Ga", 0.6667, 0.1667, 0.4383], ["Ga", 0.8333, 0.5, 0.4383], ["Ga", 0.0, 0.8333, 0.4383], ["Ga", 1.0, 0.3333, 0.4383], ["N", 0.0, 0.5, 0.4245], ["N", 0.1667, 0.8333, 0.4245], ["N", 0.0, 0.0, 0.4245], ["N", 0.1667, 0.3333, 0.4245], ["N", 0.3333, 0.6667, 0.4245], ["N", 0.3333, 0.1667, 0.4245], ["N", 0.5, 0.5, 0.4245], ["N", 0.6667, 0.8333, 0.4245], ["N", 0.5, 0.0, 0.4245], ["N", 0.6667, 0.3333, 0.4245], ["N", 0.8333, 0.6667, 0.4245], ["N", 0.8333, 0.1667, 0.4245], ["Ga", 0.0, 0.5, 0.3821], ["Ga", 0.1667, 0.8333, 0.3821], ["Ga", 0.0, 0.0, 0.3821], ["Ga", 0.1667, 0.3333, 0.3821], ["Ga", 0.3333, 0.6667, 0.3821], ["Ga", 0.3333, 0.1667, 0.3821], ["Ga", 0.5, 0.5, 0.3821], ["Ga", 0.6667, 0.8333, 0.3821], ["Ga", 0.5, 0.0, 0.3821], ["Ga", 0.6667, 0.3333, 0.3821], ["Ga", 0.8333, 0.6667, 0.3821], ["Ga", 0.8333, 0.1667, 0.3821], ["N", 0.1667, 0.6667, 0.3683], ["N", 0.3333, 1.0, 0.3683], ["N", 0.1667, 0.1667, 0.3683], ["N", 0.3333, 0.5, 0.3683], ["N", 0.5, 0.8333, 0.3683], ["N", 0.5, 0.3333, 0.3683], ["N", 0.6667, 0.6667, 0.3683], ["N", 0.8333, 1.0, 0.3683], ["N", 0.6667, 0.1667, 0.3683], ["N", 0.8333, 0.5, 0.3683], ["N", 0.0, 0.8333, 0.3683], ["N", 1.0, 0.3333, 0.3683], ["H", 0.3333, 1.0, 0.3462], ["H", 0.1667, 0.1667, 0.3462], ["H", 0.3333, 0.5, 0.3462], ["H", 0.5, 0.8333, 0.3462], ["H", 0.6667, 0.6667, 0.3462], ["H", 0.6667, 0.1667, 0.3462], ["H", 0.8333, 0.5, 0.3462], ["H", 0.0, 0.8333, 0.3462], ["H", 1.0, 0.3333, 0.3462], ["Ga", 0.0022, 0.5018, 0.9992], ["Ga", 0.1694, 0.8387, 0.0008], ["Ga", 0.0004, 0.0019, 0.0001], ["Ga", 0.1727, 0.3378, 0.9981], ["Ga", 0.3381, 0.6721, 0.9995], ["Ga", 0.3373, 0.1693, 0.0013], ["Ga", 0.505, 0.5071, 0.0018], ["Ga", 0.6687, 0.8374, 0.0013], ["Ga", 0.5013, 0.0016, 0.0015], ["Ga", 0.6684, 0.339, 0.9978], ["Ga", 0.8383, 0.6708, 0.0022], ["Ga", 0.8361, 0.1685, 0.0002], ["N", 0.1698, 0.6707, 0.0131], ["N", 0.3358, 0.0033, 0.0152], ["N", 0.169, 0.1696, 0.0129], ["N", 0.3361, 0.5047, 0.0139], ["N", 0.5028, 0.8361, 0.0146], ["N", 0.5035, 0.3378, 0.0138], ["N", 0.6717, 0.6727, 0.0149], ["N", 0.835, 0.0018, 0.0147], ["N", 0.6689, 0.1721, 0.0126], ["N", 0.8353, 0.5011, 0.0136], ["N", 0.0034, 0.8374, 0.0148], ["N", 0.0045, 0.3353, 0.013], ["Ga", 0.1672, 0.6671, 0.0557], ["Ga", 0.3334, 0.0003, 0.0567], ["Ga", 0.1669, 0.1674, 0.0556], ["Ga", 0.3332, 0.5005, 0.056], ["Ga", 0.5001, 0.8332, 0.0565], ["Ga", 0.5011, 0.3339, 0.0561], ["Ga", 0.6674, 0.6676, 0.0568], ["Ga", 0.8336, 0.0001, 0.0564], ["Ga", 0.6672, 0.168, 0.0556], ["Ga", 0.8335, 0.4994, 0.0559], ["Ga", 0.0007, 0.8342, 0.0566], ["Ga", 0.0011, 0.3337, 0.0555], ["N", 0.0, 0.5, 0.07], ["N", 0.1667, 0.8333, 0.07], ["N", 0.0, 0.0, 0.07], ["N", 0.1667, 0.3333, 0.07], ["N", 0.3333, 0.6667, 0.07], ["N", 0.3333, 0.1667, 0.07], ["N", 0.5, 0.5, 0.07], ["N", 0.6667, 0.8333, 0.07], ["N", 0.5, 0.0, 0.07], ["N", 0.6667, 0.3333, 0.07], ["N", 0.8333, 0.6667, 0.07], ["N", 0.8333, 0.1667, 0.07], ["Ga", 0.0, 0.5, 0.1123], ["Ga", 0.1667, 0.8333, 0.1123], ["Ga", 0.0, 0.0, 0.1123], ["Ga", 0.1667, 0.3333, 0.1123], ["Ga", 0.3333, 0.6667, 0.1123], ["Ga", 0.3333, 0.1667, 0.1123], ["Ga", 0.5, 0.5, 0.1123], ["Ga", 0.6667, 0.8333, 0.1123], ["Ga", 0.5, 0.0, 0.1123], ["Ga", 0.6667, 0.3333, 0.1123], ["Ga", 0.8333, 0.6667, 0.1123], ["Ga", 0.8333, 0.1667, 0.1123], ["N", 0.1667, 0.6667, 0.1262], ["N", 0.3333, 1.0, 0.1262], ["N", 0.1667, 0.1667, 0.1262], ["N", 0.3333, 0.5, 0.1262], ["N", 0.5, 0.8333, 0.1262], ["N", 0.5, 0.3333, 0.1262], ["N", 0.6667, 0.6667, 0.1262], ["N", 0.8333, 1.0, 0.1262], ["N", 0.6667, 0.1667, 0.1262], ["N", 0.8333, 0.5, 0.1262], ["N", 0.0, 0.8333, 0.1262], ["N", 1.0, 0.3333, 0.1262], ["Ga", 0.1667, 0.6667, 0.1685], ["Ga", 0.3333, 1.0, 0.1685], ["Ga", 0.1667, 0.1667, 0.1685], ["Ga", 0.3333, 0.5, 0.1685], ["Ga", 0.5, 0.8333, 0.1685], ["Ga", 0.5, 0.3333, 0.1685], ["Ga", 0.6667, 0.6667, 0.1685], ["Ga", 0.8333, 1.0, 0.1685], ["Ga", 0.6667, 0.1667, 0.1685], ["Ga", 0.8333, 0.5, 0.1685], ["Ga", 0.0, 0.8333, 0.1685], ["Ga", 1.0, 0.3333, 0.1685], ["N", 0.0, 0.5, 0.1824], ["N", 0.1667, 0.8333, 0.1824], ["N", 0.0, 0.0, 0.1824], ["N", 0.1667, 0.3333, 0.1824], ["N", 0.3333, 0.6667, 0.1824], ["N", 0.3333, 0.1667, 0.1824], ["N", 0.5, 0.5, 0.1824], ["N", 0.6667, 0.8333, 0.1824], ["N", 0.5, 0.0, 0.1824], ["N", 0.6667, 0.3333, 0.1824], ["N", 0.8333, 0.6667, 0.1824], ["N", 0.8333, 0.1667, 0.1824], ["Ga", 0.0, 0.5, 0.2247], ["Ga", 0.1667, 0.8333, 0.2247], ["Ga", 0.0, 0.0, 0.2247], ["Ga", 0.1667, 0.3333, 0.2247], ["Ga", 0.3333, 0.6667, 0.2247], ["Ga", 0.3333, 0.1667, 0.2247], ["Ga", 0.5, 0.5, 0.2247], ["Ga", 0.6667, 0.8333, 0.2247], ["Ga", 0.5, 0.0, 0.2247], ["Ga", 0.6667, 0.3333, 0.2247], ["Ga", 0.8333, 0.6667, 0.2247], ["Ga", 0.8333, 0.1667, 0.2247], ["N", 0.1667, 0.6667, 0.2385], ["N", 0.3333, 1.0, 0.2385], ["N", 0.1667, 0.1667, 0.2385], ["N", 0.3333, 0.5, 0.2385], ["N", 0.5, 0.8333, 0.2385], ["N", 0.5, 0.3333, 0.2385], ["N", 0.6667, 0.6667, 0.2385], ["N", 0.8333, 1.0, 0.2385], ["N", 0.6667, 0.1667, 0.2385], ["N", 0.8333, 0.5, 0.2385], ["N", 0.0, 0.8333, 0.2385], ["N", 1.0, 0.3333, 0.2385], ["H", 0.3333, 1.0, 0.2606], ["H", 0.1667, 0.1667, 0.2606], ["H", 0.3333, 0.5, 0.2606], ["H", 0.5, 0.8333, 0.2606], ["H", 0.6667, 0.6667, 0.2606], ["H", 0.6667, 0.1667, 0.2606], ["H", 0.8333, 0.5, 0.2606], ["H", 0.0, 0.8333, 0.2606], ["H", 1.0, 0.3333, 0.2606], ["N", 0.3224, 0.6758, 0.6475], ["Zn", 0.1726, 0.504, 0.9425], ["N", 0.1637, 0.9681, 0.8128], ["Ti", 0.0116, 0.0053, 0.7256], ["O", 0.0193, 0.72, 0.9164], ["O", 0.2026, 0.5204, 0.6988], ["O", 0.0296, 0.8589, 0.7012], ["O", 0.3058, 0.4544, 0.7551], ["Zn", 0.3501, 0.0756, 0.8274], ["O", 0.6638, 0.5012, 0.8045], ["O", 0.8886, 0.828, 0.7463], ["O", 0.5934, 0.9957, 0.8087], ["Ti", 0.5131, 0.017, 0.8838], ["O", 0.1921, 0.0071, 0.9145], ["Zn", 0.6011, 0.0348, 0.7671], ["Zn", 0.2191, 0.2616, 0.7691], ["O", 0.9381, 0.9484, 0.6456], ["Zn", 0.8236, 0.4948, 0.6657], ["O", 0.4696, 0.7225, 0.7002], ["O", 0.2149, 0.4979, 0.8186], ["O", 0.3013, 0.7974, 0.8093], ["O", 0.9553, 0.6747, 0.811], ["O", 0.1585, 0.8309, 0.646], ["O", 0.436, 0.4987, 0.856], ["O", 0.2087, 0.3628, 0.9586], ["Zn", 0.8943, 0.5383, 0.9351], ["O", 0.0345, 0.602, 0.7119], ["Ti", 0.0359, 0.8872, 0.9348], ["O", 0.0098, 0.5011, 0.9599], ["O", 0.443, 0.025, 0.7424], ["O", 0.0013, 0.1166, 0.693], ["Ti", 0.1095, 0.5457, 0.7394], ["O", 0.3638, 0.1737, 0.961], ["O", 0.1411, 0.7558, 0.8598], ["O", 0.4919, 0.3259, 0.754], ["O", 0.5092, 0.7, 0.8073], ["N", 0.4679, 0.9896, 0.6466], ["Ti", 0.1392, 0.79, 0.822], ["Ti", 0.4714, 0.8299, 0.8233], ["O", 0.5176, 0.1976, 0.8078], ["Ti", 0.6133, 0.3385, 0.9209], ["O", 0.6576, 0.8281, 0.9598], ["O", 0.7856, 0.3944, 0.9006], ["Ti", 0.4867, 0.8302, 0.6649], ["O", 0.8276, 0.1321, 0.9614], ["Zn", 0.3045, 0.1781, 0.8858], ["O", 0.6945, 0.3234, 0.6476], ["Zn", 0.701, 0.7995, 0.7344], ["O", 0.8321, 0.6596, 0.6438], ["Ti", 0.0022, 0.1591, 0.8728], ["Zn", 0.6387, 0.1457, 0.6652], ["O", 0.7693, 0.207, 0.7736], ["Ti", 0.8479, 0.0114, 0.6677], ["O", 0.5703, 0.5866, 0.7292], ["Ti", 0.5058, 0.3427, 0.7931], ["O", 0.1718, 0.8829, 0.9616], ["O", 0.8431, 0.8428, 0.9178], ["Zn", 0.1606, 0.9531, 0.7709], ["Ti", 0.6562, 0.4757, 0.7257], ["O", 0.3292, 0.3715, 0.701], ["O", 0.5854, 0.3007, 0.7087], ["Ti", 0.3803, 0.5383, 0.7203], ["O", 0.6771, 0.3626, 0.9576], ["Ti", 0.1756, 0.7336, 0.8978], ["Zn", 0.0253, 0.4141, 0.8174], ["Ti", 0.4534, 0.8597, 0.7233], ["O", 0.462, 0.9676, 0.9624], ["Ti", 0.4174, 0.1662, 0.7277], ["O", 0.099, 0.7675, 0.7567], ["O", 0.3402, 0.3146, 0.8045], ["Zn", 0.5983, 0.6121, 0.8269], ["Ti", 0.8547, 0.5141, 0.794], ["O", 0.979, 0.312, 0.8651], ["Ti", 0.9308, 0.2133, 0.7631], ["O", 0.3625, 0.8642, 0.9126], ["O", 0.4858, 0.8642, 0.862], ["O", 0.8988, 0.9962, 0.8519], ["O", 0.784, 0.8578, 0.6938], ["O", 0.583, 0.8686, 0.749], ["Ti", 0.5358, 0.5444, 0.8882], ["O", 0.8428, 0.6835, 0.9619], ["O", 0.394, 0.0641, 0.8666], ["Zn", 0.3297, 0.5892, 0.7855], ["O", 0.5214, 0.6717, 0.9139], ["O", 0.9791, 0.986, 0.9603], ["Ti", 0.8726, 0.7656, 0.677], ["O", 0.6438, 0.9653, 0.9158], ["O", 0.8907, 0.0567, 0.7447], ["N", 0.7964, 0.5992, 0.6989], ["O", 0.3527, 0.6811, 0.9593], ["O", 0.3104, 0.1356, 0.6429], ["Zn", 0.6925, 0.1958, 0.8158], ["Ti", 0.6891, 0.6701, 0.9425], ["Zn", 0.2611, 0.3752, 0.8383], ["O", 0.6869, 0.5527, 0.9152], ["O", 0.1837, 0.3064, 0.649], ["O", 0.6928, 0.661, 0.8636], ["O", 0.0042, 0.4954, 0.7755], ["Ti", 0.3324, 0.296, 0.6641], ["O", 0.5147, 0.1404, 0.9168], ["Ti", 0.8259, 0.3301, 0.8664], ["O", 0.0408, 0.2107, 0.7937], ["Zn", 0.1076, 0.3169, 0.6949], ["Zn", 0.0739, 0.0761, 0.8242], ["O", 0.0306, 0.3443, 0.7344], ["Zn", 0.3639, 0.3568, 0.9423], ["Ti", 0.9541, 0.7072, 0.7328], ["O", 0.9575, 0.1224, 0.9105], ["O", 0.5336, 0.527, 0.9623], ["O", 0.8004, 0.5377, 0.7538], ["O", 0.6475, 0.8568, 0.6461], ["Ti", 0.82, 0.0111, 0.9359], ["O", 0.3032, 0.828, 0.691], ["N", 0.1764, 0.1993, 0.8597], ["Ti", 0.1781, 0.6414, 0.6725], ["O", 0.3016, 0.6764, 0.7453], ["O", 0.0133, 0.527, 0.6502], ["Ti", 0.3547, 0.0221, 0.9419], ["O", 0.6783, 0.1556, 0.8654], ["Zn", 0.8189, 0.8388, 0.8764], ["Ti", 0.4934, 0.8056, 0.9336], ["O", 0.8173, 0.1429, 0.6492], ["N", 0.4481, 0.3486, 0.9057], ["O", 0.3264, 0.1106, 0.6937], ["N", 0.1873, 0.1006, 0.7447], ["O", 0.1642, 0.5757, 0.9049], ["O", 0.4724, 0.4377, 0.6463], ["N", 0.8384, 0.3877, 0.8263], ["Ti", 0.3062, 0.9732, 0.6649], ["O", 0.583, 0.9846, 0.6954]]}, "structure_after_r2scan": {"lattice_angstrom": [[9.567, 5.524, 0.0], [-9.567, 5.524, 0.0], [0.0, 0.0, 46.237]], "sites_fractional": [["Ga", 0.9975, 0.5009, 0.6087], ["Ga", 0.161, 0.8279, 0.6068], ["Ga", 0.9867, 0.9918, 0.6083], ["Ga", 0.1615, 0.3286, 0.6087], ["Ga", 0.3286, 0.6654, 0.6072], ["Ga", 0.325, 0.1581, 0.6041], ["Ga", 0.4929, 0.4907, 0.6074], ["Ga", 0.6583, 0.8316, 0.6059], ["Ga", 0.4922, 0.997, 0.6064], ["Ga", 0.6652, 0.3306, 0.6077], ["Ga", 0.8301, 0.6653, 0.6048], ["Ga", 0.8271, 0.1636, 0.6065], ["N", 0.1612, 0.6631, 0.5927], ["N", 0.3256, 0.9932, 0.5916], ["N", 0.1557, 0.1605, 0.5936], ["N", 0.3281, 0.4957, 0.5941], ["N", 0.4932, 0.8312, 0.592], ["N", 0.4965, 0.3268, 0.5928], ["N", 0.6584, 0.662, 0.5939], ["N", 0.8267, 0.9971, 0.5924], ["N", 0.6616, 0.1633, 0.5928], ["N", 0.831, 0.4974, 0.5929], ["N", 0.9978, 0.8338, 0.5928], ["N", 0.997, 0.3327, 0.5948], ["Ga", 0.1659, 0.6663, 0.5508], ["Ga", 0.3325, 0.9986, 0.5501], ["Ga", 0.1642, 0.1657, 0.5511], ["Ga", 0.3325, 0.4995, 0.5514], ["Ga", 0.4989, 0.8332, 0.5505], ["Ga", 0.5005, 0.3328, 0.5507], ["Ga", 0.6651, 0.666, 0.551], ["Ga", 0.833, 0.9999, 0.5506], ["Ga", 0.6658, 0.1662, 0.5508], ["Ga", 0.8335, 0.4991, 0.5509], ["Ga", 0.0008, 0.8345, 0.5507], ["Ga", 0.0002, 0.3339, 0.5516], ["N", 0.0, 0.5, 0.5368], ["N", 0.1667, 0.8333, 0.5368], ["N", 0.0, 0.0, 0.5368], ["N", 0.1667, 0.3333, 0.5368], ["N", 0.3333, 0.6667, 0.5368], ["N", 0.3333, 0.1667, 0.5368], ["N", 0.5, 0.5, 0.5368], ["N", 0.6667, 0.8333, 0.5368], ["N", 0.5, 0.0, 0.5368], ["N", 0.6667, 0.3333, 0.5368], ["N", 0.8333, 0.6667, 0.5368], ["N", 0.8333, 0.1667, 0.5368], ["Ga", 0.0, 0.5, 0.4945], ["Ga", 0.1667, 0.8333, 0.4945], ["Ga", 0.0, 0.0, 0.4945], ["Ga", 0.1667, 0.3333, 0.4945], ["Ga", 0.3333, 0.6667, 0.4945], ["Ga", 0.3333, 0.1667, 0.4945], ["Ga", 0.5, 0.5, 0.4945], ["Ga", 0.6667, 0.8333, 0.4945], ["Ga", 0.5, 0.0, 0.4945], ["Ga", 0.6667, 0.3333, 0.4945], ["Ga", 0.8333, 0.6667, 0.4945], ["Ga", 0.8333, 0.1667, 0.4945], ["N", 0.1667, 0.6667, 0.4806], ["N", 0.3333, 1.0, 0.4806], ["N", 0.1667, 0.1667, 0.4806], ["N", 0.3333, 0.5, 0.4806], ["N", 0.5, 0.8333, 0.4806], ["N", 0.5, 0.3333, 0.4806], ["N", 0.6667, 0.6667, 0.4806], ["N", 0.8333, 1.0, 0.4806], ["N", 0.6667, 0.1667, 0.4806], ["N", 0.8333, 0.5, 0.4806], ["N", 0.0, 0.8333, 0.4806], ["N", 1.0, 0.3333, 0.4806], ["Ga", 0.1667, 0.6667, 0.4383], ["Ga", 0.3333, 1.0, 0.4383], ["Ga", 0.1667, 0.1667, 0.4383], ["Ga", 0.3333, 0.5, 0.4383], ["Ga", 0.5, 0.8333, 0.4383], ["Ga", 0.5, 0.3333, 0.4383], ["Ga", 0.6667, 0.6667, 0.4383], ["Ga", 0.8333, 1.0, 0.4383], ["Ga", 0.6667, 0.1667, 0.4383], ["Ga", 0.8333, 0.5, 0.4383], ["Ga", 0.0, 0.8333, 0.4383], ["Ga", 1.0, 0.3333, 0.4383], ["N", 0.0, 0.5, 0.4245], ["N", 0.1667, 0.8333, 0.4245], ["N", 0.0, 0.0, 0.4245], ["N", 0.1667, 0.3333, 0.4245], ["N", 0.3333, 0.6667, 0.4245], ["N", 0.3333, 0.1667, 0.4245], ["N", 0.5, 0.5, 0.4245], ["N", 0.6667, 0.8333, 0.4245], ["N", 0.5, 0.0, 0.4245], ["N", 0.6667, 0.3333, 0.4245], ["N", 0.8333, 0.6667, 0.4245], ["N", 0.8333, 0.1667, 0.4245], ["Ga", 0.0, 0.5, 0.3821], ["Ga", 0.1667, 0.8333, 0.3821], ["Ga", 0.0, 0.0, 0.3821], ["Ga", 0.1667, 0.3333, 0.3821], ["Ga", 0.3333, 0.6667, 0.3821], ["Ga", 0.3333, 0.1667, 0.3821], ["Ga", 0.5, 0.5, 0.3821], ["Ga", 0.6667, 0.8333, 0.3821], ["Ga", 0.5, 0.0, 0.3821], ["Ga", 0.6667, 0.3333, 0.3821], ["Ga", 0.8333, 0.6667, 0.3821], ["Ga", 0.8333, 0.1667, 0.3821], ["N", 0.1667, 0.6667, 0.3683], ["N", 0.3333, 1.0, 0.3683], ["N", 0.1667, 0.1667, 0.3683], ["N", 0.3333, 0.5, 0.3683], ["N", 0.5, 0.8333, 0.3683], ["N", 0.5, 0.3333, 0.3683], ["N", 0.6667, 0.6667, 0.3683], ["N", 0.8333, 1.0, 0.3683], ["N", 0.6667, 0.1667, 0.3683], ["N", 0.8333, 0.5, 0.3683], ["N", 0.0, 0.8333, 0.3683], ["N", 1.0, 0.3333, 0.3683], ["H", 0.3333, 1.0, 0.3462], ["H", 0.1667, 0.1667, 0.3462], ["H", 0.3333, 0.5, 0.3462], ["H", 0.5, 0.8333, 0.3462], ["H", 0.6667, 0.6667, 0.3462], ["H", 0.6667, 0.1667, 0.3462], ["H", 0.8333, 0.5, 0.3462], ["H", 0.0, 0.8333, 0.3462], ["H", 1.0, 0.3333, 0.3462], ["Ga", 0.0021, 0.5012, 0.9989], ["Ga", 0.1693, 0.8379, 0.0008], ["Ga", 0.0002, 0.0009, 0.9998], ["Ga", 0.1728, 0.337, 0.998], ["Ga", 0.3383, 0.671, 0.9993], ["Ga", 0.3378, 0.1686, 0.0011], ["Ga", 0.505, 0.5061, 0.0015], ["Ga", 0.6688, 0.8363, 0.001], ["Ga", 0.5009, 0.0001, 0.0011], ["Ga", 0.6691, 0.3386, 0.9976], ["Ga", 0.8386, 0.67, 0.0019], ["Ga", 0.8358, 0.1675, 0.9999], ["N", 0.17, 0.6701, 0.0129], ["N", 0.336, 0.0025, 0.015], ["N", 0.1692, 0.1688, 0.0127], ["N", 0.3365, 0.504, 0.0139], ["N", 0.5031, 0.8352, 0.0144], ["N", 0.5042, 0.3372, 0.0137], ["N", 0.6721, 0.6719, 0.0148], ["N", 0.835, 0.001, 0.0146], ["N", 0.6685, 0.1712, 0.0125], ["N", 0.8356, 0.5007, 0.0135], ["N", 0.0035, 0.8369, 0.0147], ["N", 0.0044, 0.3346, 0.0128], ["Ga", 0.1672, 0.6671, 0.0555], ["Ga", 0.3335, 0.0002, 0.0566], ["Ga", 0.1668, 0.1673, 0.0555], ["Ga", 0.3332, 0.5004, 0.0559], ["Ga", 0.5001, 0.8331, 0.0564], ["Ga", 0.5012, 0.3339, 0.056], ["Ga", 0.6674, 0.6677, 0.0566], ["Ga", 0.8336, 1.0, 0.0563], ["Ga", 0.6671, 0.1679, 0.0554], ["Ga", 0.8335, 0.4994, 0.0558], ["Ga", 0.0006, 0.8342, 0.0565], ["Ga", 0.0011, 0.3336, 0.0554], ["N", 0.0, 0.5, 0.07], ["N", 0.1667, 0.8333, 0.07], ["N", 0.0, 0.0, 0.07], ["N", 0.1667, 0.3333, 0.07], ["N", 0.3333, 0.6667, 0.07], ["N", 0.3333, 0.1667, 0.07], ["N", 0.5, 0.5, 0.07], ["N", 0.6667, 0.8333, 0.07], ["N", 0.5, 0.0, 0.07], ["N", 0.6667, 0.3333, 0.07], ["N", 0.8333, 0.6667, 0.07], ["N", 0.8333, 0.1667, 0.07], ["Ga", 0.0, 0.5, 0.1123], ["Ga", 0.1667, 0.8333, 0.1123], ["Ga", 0.0, 0.0, 0.1123], ["Ga", 0.1667, 0.3333, 0.1123], ["Ga", 0.3333, 0.6667, 0.1123], ["Ga", 0.3333, 0.1667, 0.1123], ["Ga", 0.5, 0.5, 0.1123], ["Ga", 0.6667, 0.8333, 0.1123], ["Ga", 0.5, 0.0, 0.1123], ["Ga", 0.6667, 0.3333, 0.1123], ["Ga", 0.8333, 0.6667, 0.1123], ["Ga", 0.8333, 0.1667, 0.1123], ["N", 0.1667, 0.6667, 0.1262], ["N", 0.3333, 1.0, 0.1262], ["N", 0.1667, 0.1667, 0.1262], ["N", 0.3333, 0.5, 0.1262], ["N", 0.5, 0.8333, 0.1262], ["N", 0.5, 0.3333, 0.1262], ["N", 0.6667, 0.6667, 0.1262], ["N", 0.8333, 1.0, 0.1262], ["N", 0.6667, 0.1667, 0.1262], ["N", 0.8333, 0.5, 0.1262], ["N", 0.0, 0.8333, 0.1262], ["N", 1.0, 0.3333, 0.1262], ["Ga", 0.1667, 0.6667, 0.1685], ["Ga", 0.3333, 1.0, 0.1685], ["Ga", 0.1667, 0.1667, 0.1685], ["Ga", 0.3333, 0.5, 0.1685], ["Ga", 0.5, 0.8333, 0.1685], ["Ga", 0.5, 0.3333, 0.1685], ["Ga", 0.6667, 0.6667, 0.1685], ["Ga", 0.8333, 1.0, 0.1685], ["Ga", 0.6667, 0.1667, 0.1685], ["Ga", 0.8333, 0.5, 0.1685], ["Ga", 0.0, 0.8333, 0.1685], ["Ga", 1.0, 0.3333, 0.1685], ["N", 0.0, 0.5, 0.1824], ["N", 0.1667, 0.8333, 0.1824], ["N", 0.0, 0.0, 0.1824], ["N", 0.1667, 0.3333, 0.1824], ["N", 0.3333, 0.6667, 0.1824], ["N", 0.3333, 0.1667, 0.1824], ["N", 0.5, 0.5, 0.1824], ["N", 0.6667, 0.8333, 0.1824], ["N", 0.5, 0.0, 0.1824], ["N", 0.6667, 0.3333, 0.1824], ["N", 0.8333, 0.6667, 0.1824], ["N", 0.8333, 0.1667, 0.1824], ["Ga", 0.0, 0.5, 0.2247], ["Ga", 0.1667, 0.8333, 0.2247], ["Ga", 0.0, 0.0, 0.2247], ["Ga", 0.1667, 0.3333, 0.2247], ["Ga", 0.3333, 0.6667, 0.2247], ["Ga", 0.3333, 0.1667, 0.2247], ["Ga", 0.5, 0.5, 0.2247], ["Ga", 0.6667, 0.8333, 0.2247], ["Ga", 0.5, 0.0, 0.2247], ["Ga", 0.6667, 0.3333, 0.2247], ["Ga", 0.8333, 0.6667, 0.2247], ["Ga", 0.8333, 0.1667, 0.2247], ["N", 0.1667, 0.6667, 0.2385], ["N", 0.3333, 1.0, 0.2385], ["N", 0.1667, 0.1667, 0.2385], ["N", 0.3333, 0.5, 0.2385], ["N", 0.5, 0.8333, 0.2385], ["N", 0.5, 0.3333, 0.2385], ["N", 0.6667, 0.6667, 0.2385], ["N", 0.8333, 1.0, 0.2385], ["N", 0.6667, 0.1667, 0.2385], ["N", 0.8333, 0.5, 0.2385], ["N", 0.0, 0.8333, 0.2385], ["N", 1.0, 0.3333, 0.2385], ["H", 0.3333, 1.0, 0.2606], ["H", 0.1667, 0.1667, 0.2606], ["H", 0.3333, 0.5, 0.2606], ["H", 0.5, 0.8333, 0.2606], ["H", 0.6667, 0.6667, 0.2606], ["H", 0.6667, 0.1667, 0.2606], ["H", 0.8333, 0.5, 0.2606], ["H", 0.0, 0.8333, 0.2606], ["H", 1.0, 0.3333, 0.2606], ["N", 0.3248, 0.6841, 0.6477], ["Zn", 0.1723, 0.5032, 0.9424], ["N", 0.1561, 0.9488, 0.8142], ["Ti", 0.9662, 0.0102, 0.7286], ["O", 0.0199, 0.7173, 0.9154], ["O", 0.2024, 0.5287, 0.698], ["O", 0.0212, 0.8697, 0.7014], ["O", 0.2785, 0.4635, 0.7525], ["Zn", 0.3476, 0.0473, 0.827], ["O", 0.6496, 0.4873, 0.8014], ["O", 0.864, 0.8271, 0.7465], ["O", 0.618, 0.9994, 0.8065], ["Ti", 0.5107, 0.0132, 0.8835], ["O", 0.1914, 0.0029, 0.9147], ["Zn", 0.6395, 0.0259, 0.7635], ["Zn", 0.1871, 0.268, 0.7695], ["O", 0.9178, 0.9471, 0.6472], ["Zn", 0.8288, 0.5055, 0.6655], ["O", 0.4623, 0.7197, 0.702], ["O", 0.2071, 0.5037, 0.8209], ["O", 0.3192, 0.815, 0.8089], ["O", 0.955, 0.656, 0.8095], ["O", 0.1666, 0.8257, 0.6477], ["O", 0.4325, 0.4877, 0.8556], ["O", 0.2072, 0.3605, 0.9585], ["Zn", 0.892, 0.5357, 0.9347], ["O", 0.0368, 0.6208, 0.7108], ["Ti", 0.0357, 0.8821, 0.935], ["O", 0.0093, 0.5005, 0.9596], ["O", 0.4656, 0.0188, 0.7406], ["O", 0.9685, 0.1181, 0.6935], ["Ti", 0.0974, 0.5403, 0.7354], ["O", 0.3635, 0.1708, 0.961], ["O", 0.1419, 0.7438, 0.8582], ["O", 0.4862, 0.309, 0.7505], ["O", 0.5051, 0.6917, 0.8071], ["N", 0.4713, 0.002, 0.6474], ["Ti", 0.14, 0.7725, 0.8201], ["Ti", 0.4873, 0.8371, 0.8217], ["O", 0.4986, 0.1906, 0.8075], ["Ti", 0.6133, 0.3355, 0.9205], ["O", 0.6579, 0.8247, 0.9597], ["O", 0.7829, 0.3929, 0.8995], ["Ti", 0.492, 0.8364, 0.668], ["O", 0.8242, 0.1285, 0.9614], ["Zn", 0.3055, 0.1743, 0.8858], ["O", 0.6948, 0.3349, 0.6469], ["Zn", 0.6747, 0.7715, 0.7327], ["O", 0.8465, 0.6697, 0.6436], ["Ti", 0.9948, 0.1537, 0.8733], ["Zn", 0.6482, 0.1624, 0.6656], ["O", 0.737, 0.2285, 0.7689], ["Ti", 0.8117, 0.0131, 0.6708], ["O", 0.5554, 0.5657, 0.7279], ["Ti", 0.4878, 0.3316, 0.7902], ["O", 0.171, 0.8789, 0.9615], ["O", 0.8409, 0.8384, 0.9182], ["Zn", 0.1304, 0.9643, 0.7731], ["Ti", 0.6707, 0.483, 0.7233], ["O", 0.3135, 0.3603, 0.7002], ["O", 0.6349, 0.3041, 0.7079], ["Ti", 0.3704, 0.5262, 0.718], ["O", 0.6807, 0.3623, 0.9573], ["Ti", 0.1754, 0.7282, 0.8967], ["Zn", 0.0143, 0.3941, 0.816], ["Ti", 0.4178, 0.8314, 0.7291], ["O", 0.4606, 0.9643, 0.9622], ["Ti", 0.4736, 0.1754, 0.7249], ["O", 0.0891, 0.7852, 0.7577], ["O", 0.3303, 0.327, 0.8008], ["Zn", 0.5911, 0.5977, 0.826], ["Ti", 0.8424, 0.5005, 0.792], ["O", 0.9687, 0.3015, 0.8632], ["Ti", 0.9078, 0.2496, 0.759], ["O", 0.3617, 0.8581, 0.9121], ["O", 0.4925, 0.8678, 0.8603], ["O", 0.8973, 0.9826, 0.8539], ["O", 0.77, 0.8502, 0.6944], ["O", 0.5628, 0.84, 0.7499], ["Ti", 0.5325, 0.5367, 0.8877], ["O", 0.8436, 0.6806, 0.9616], ["O", 0.3861, 0.0547, 0.8672], ["Zn", 0.3221, 0.5777, 0.7876], ["O", 0.5204, 0.668, 0.9131], ["O", 0.9772, 0.9821, 0.9602], ["Ti", 0.8768, 0.7872, 0.6755], ["O", 0.643, 0.9594, 0.9157], ["O", 0.8494, 0.0701, 0.7466], ["N", 0.7927, 0.6088, 0.6976], ["O", 0.3525, 0.6773, 0.9591], ["O", 0.2943, 0.1273, 0.6437], ["Zn", 0.679, 0.1944, 0.8122], ["Ti", 0.6885, 0.6668, 0.9424], ["Zn", 0.2526, 0.3732, 0.8385], ["O", 0.6859, 0.5504, 0.9148], ["O", 0.1731, 0.3062, 0.6491], ["O", 0.6897, 0.6469, 0.8625], ["O", 0.9859, 0.4774, 0.7703], ["Ti", 0.3217, 0.2909, 0.6639], ["O", 0.513, 0.1367, 0.9168], ["Ti", 0.8185, 0.3258, 0.8648], ["O", 0.0172, 0.2548, 0.7889], ["Zn", 0.0874, 0.3205, 0.689], ["Zn", 0.0782, 0.0368, 0.8351], ["O", 0.0001, 0.346, 0.7255], ["Zn", 0.362, 0.3528, 0.9422], ["Ti", 0.9537, 0.726, 0.7325], ["O", 0.9548, 0.1203, 0.9108], ["O", 0.5329, 0.5246, 0.9621], ["O", 0.8022, 0.549, 0.7524], ["O", 0.6344, 0.848, 0.6453], ["Ti", 0.8176, 0.0064, 0.9363], ["O", 0.323, 0.8431, 0.692], ["N", 0.1736, 0.1988, 0.8611], ["Ti", 0.1788, 0.6542, 0.6702], ["O", 0.2775, 0.691, 0.7483], ["O", 0.0157, 0.5273, 0.6492], ["Ti", 0.3545, 0.02, 0.9417], ["O", 0.6715, 0.1526, 0.8652], ["Zn", 0.8111, 0.8207, 0.8773], ["Ti", 0.4917, 0.8014, 0.933], ["O", 0.8187, 0.1506, 0.6466], ["N", 0.448, 0.3441, 0.9058], ["O", 0.3546, 0.1264, 0.6948], ["N", 0.1297, 0.099, 0.748], ["O", 0.1641, 0.5708, 0.9042], ["O", 0.4615, 0.4314, 0.6461], ["N", 0.8279, 0.3795, 0.8248], ["Ti", 0.3151, 0.9814, 0.666], ["O", 0.6345, 0.0006, 0.69]]}, "definitions": "The barrier for holes is the channel's valence edge less the insulator's, and that for electrons is the insulator's conduction edge less the channel's. By our own rule, the glass's valence edge passes over one filled level for every 20 anions, which in oxides usually puts it 0.2 to 0.7 eV under the highest, and with nitrogen can put it further. Its conduction edge passes over up to as many empty levels that are spread over fewer than ten atoms.", "run_times": ["r²SCAN and HSE06 on the channel's crystal (4 atoms): 11 s on 16 vCPUs (Intel Xeon).", "melt, quench and vibrations of the glass with PET-MAD, 6 runs (114 atoms): 2,360 to 2,569 s each on 4 vCPUs (AMD EPYC).", "r²SCAN relaxation of the glass in the DFT code, 6 runs (114 atoms): 377 to 679 s each on 16 vCPUs (Intel Xeon).", "levels of the glass in the DFT code, once with HSE06 and twice with dielectric-dependent PBE0, 6 runs (114 atoms): 500 to 1,072 s each on 16 vCPUs (Intel Xeon).", "melt and quench of the insulator on the channel with PET-MAD, 10 runs (298 atoms): 1,181 to 2,015 s each on 16 vCPUs (AMD EPYC).", "r²SCAN relaxation of the stack in the DFT code, 10 runs (388 atoms): 506 to 1,009 s each on 16 vCPUs (Intel Xeon)."]}